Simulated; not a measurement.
{"formula": "Nd3Ni13B2", "space_group": "P6/mmm", "property": "relaxed structure and ground state", "method": {"name": "LAK", "program": "VASP 6.6.1", "in_general": "The crystal is relaxed with density functional theory in VASP, a plane-wave PAW code, using LAK, a meta-GGA functional, with spin. DFT starts from a learned potential's guess (PET-MAD or PET-OMat) where that lies near the starting structure, and from the starting structure too where the guess goes far. A few collinear magnetic orders are tried wherever a moment survives, and the relaxation keeps the starting symmetry unless such an order lowers it. All this is at 0 K, for perfectly ordered crystals, without zero-point energy, spin–orbit coupling, a Hubbard U or long-range dispersion forces. VASP gives the energies, forces and stresses, and our own optimiser moves the atoms and the cell, with the stress corrected for the finite cutoff.", "caveats": ["Holding 4f in the core can leave false steps in formation energy against La and Lu, which keep it in the valence. We haven't measured them in LAK. A frozen 4f shell overstates the lanthanides' contraction. In our r²SCAN tests against measured cells, insulators' volumes were typically 2% too large with Pr or Nd and 1 to 2% too small with Dy to Tm, against 0.5% too large with Y, La or Lu.", "Our PAW files hold the 4f electrons of Nd in the core, as those of a trivalent ion, so its 4f moments and levels are left out unless a method treats that shell by name."]}, "notes": ["Nd is calculated as trivalent, with its 4f electrons held in the core, so their moment and levels are left out.", "Holding 4f in the core can leave false steps in formation energy against La and Lu, which keep it in the valence. We haven't measured them in LAK. A frozen 4f shell overstates the lanthanides' contraction. In our r²SCAN tests against measured cells, insulators' volumes were typically 2% too large with Pr or Nd and 1 to 2% too small with Dy to Tm, against 0.5% too large with Y, La or Lu."], "values": {"volume_Å3_per_atom": 13.88, "density_g_per_cm3": 8.09, "formation_energy_eV_per_atom": -0.254, "band_gap_eV": 0.0, "magnetic_order_without_4f_moments": "antiferromagnetic", "net_spin_moment_without_4f_moments_μB_per_formula_unit": 0.0, "largest_atomic_spin_moment_without_4f_moments_μB": 0.77}, "structure": {"cell": {"a": 5.135, "c": 10.938}, "sites": [["Nd", "1a", 0, 0, 0], ["Nd", "2e", 0, 0, 0.3252], ["Ni", "3g", 0.5, 0, 0.5], ["Ni", "4h", "1/3", "2/3", 0.3194], ["Ni", "6i", 0.5, 0, 0.1302], ["B", "2c", "1/3", "2/3", 0]], "relaxed_in": "LAK", "starting_structure": "a measured one from the Crystallography Open Database", "before_relaxation": {"space_group": "P6/mmm", "cell": {"a": 5.005, "c": 10.904}, "sites": [["Nd", "1a", 0, 0, 0], ["Nd", "2e", 0, 0, 0.328], ["Ni", "3g", 0.5, 0, 0.5], ["Ni", "4h", "1/3", "2/3", 0.323], ["Ni", "6i", 0.5, 0, 0.134], ["B", "2c", "1/3", "2/3", 0]]}}, "measured": ["Measured at an unlisted temperature: a = 5.005 Å and c = 10.904 Å (Dopovidi Akademii Nauk Ukrains'koi RSR, Seriya A: Fiziko-Matematichni Ta Tekhnichni Nauki 43, 87, 1981; COD 1510785). The relaxed volume is 5.6% larger. In the measured cell, the relaxed fractional coordinates put every atom within 0.05 Å of its measured place."], "notes_on_the_results": {"notes": ["Relaxed Nd₃Ni₁₃B₂: space group P6/mmm, 18 atoms in the primitive cell, 13.88 Å³ per atom, 8.09 g/cm³", "Neighbours: Nd1 has 12 Ni at 2.94 Å, 6 B at 2.96 Å and 2 Nd at 3.56 Å. Nd2 has 18 Ni (6 at 2.97, 6 at 3.20 and 6 at 3.34 Å) and 2 Nd at 3.56 and 3.82 Å. Ni1 has 8 Ni (4 at 2.47 and 4 at 2.57 Å) and 4 Nd at 3.20 Å [icosahedron]. Ni2 has 9 Ni (3 at 2.47, 3 at 2.55 and 3 at 2.96 Å) and 3 Nd at 2.97 Å. Ni3 has 2 B at 2.06 Å (92° apart), 7 Ni (2 at 2.55, 4 at 2.57 and 1 at 2.85 Å) and 4 Nd (2 at 2.94 and 2 at 3.34 Å). B has 6 Ni at 2.06 Å and 3 Nd at 2.96 Å [BNi₆Nd₃ tricapped trigonal prism].", "Formation energy: −0.254 eV per atom, from double hcp Nd (space group P6_3/mmc, with weak antiferromagnetic 5d moments in LAK), ferromagnetic fcc Ni (space group Fm-3m) and α-rhombohedral B (space group R-3m).", "Magnetism: antiferromagnetic, with no net moment. Spins are parallel out to 2.57 Å, and opposed in all of the Ni3–Ni3 pairs at 2.85 Å and in none of the Ni2–Ni2 pairs at 2.96 Å. The moments within atomic spheres, whose radii are about 0.4 of each atom's shortest bond and so grow with it, are Nd2 ±0.15, Ni1 ±0.77, Ni2 ±0.73, Ni3 ±0.43 μB. Nd's 4f moment is left out, since its 4f electrons are held in the core.", "This is the lowest state found from 18 collinear starts. On the structure relaxed from parallel spins, rougher runs with fewer k-points give the states these energies in meV per Ni, by the share of pairs that are opposed: this order (none of Ni1–Ni2 at 2.47 Å, none of Ni1–Ni1 at 2.56 Å, all of Ni3–Ni3 at 2.84 Å and none of Ni1–Ni3 at 4.06 Å), −8.7; parallel, 0; parallel (0.2 to 0.8 μB on Ni), +0.1. With each relaxed and with the full k-points, this state lies 9.3 meV per Ni below parallel spins. The list leaves out further states, from +21 up.", "Band gap (LAK): none, so it is a metal. The density of states at the Fermi level, averaged over about 0.1 eV, is 0.51 per eV per atom."]}, "run_times": {"this_calculation": ["The learned potential PET-OMat, first guess at the structure, which DFT may not use (18 atoms): 7 s on 4 vCPUs (AMD EPYC).", "VASP, LAK single point, 7 runs (18 atoms, light settings): from 15 min (32 k-points, spin-polarised) to 51 min (108 k-points, spin-polarised) on 4 vCPUs (AMD EPYC), summing to 4.0 h.", "VASP, LAK single point, 15 runs (spin-polarised): from 11 min (18 atoms, 108 k-points, light settings) to 2.0 h (36 atoms, 128 k-points) on 16 vCPUs, summing to 13 h.", "The learned potential PET-OMat, finite-difference Hessian to precondition DFT's relaxation, 3 runs: from 8 s (18 atoms) to 12 s (36 atoms) on 4 vCPUs (AMD EPYC), summing to 28 s.", "VASP, LAK relaxation, 2 runs (18 atoms, spin-polarised): 76 min (108 k-points, 8 steps) and 2.0 h (256 k-points, 3 steps) on 16 vCPUs (AMD EPYC).", "VASP, LAK relaxation (36 atoms, 72 k-points, spin-polarised, 4 steps): 2.0 h on 32 vCPUs (AMD EPYC).", "VASP, LAK single point with band energies (36 atoms, 128 k-points, bands at 46 k-points, spin-polarised): 2.0 h on 32 vCPUs (AMD EPYC).", "Together these used 399 vCPU-hours."]}}